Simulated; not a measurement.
{"formula": "Mg6SnO8", "space_group": "Fm-3m", "property": "point defect", "of": {"defect": "Ho on Mg's site"}, "method": {"name": "r²SCAN supercell at one k-point, searched from several starting structures in PBEsol, relaxed in VASP, given its energies by single points in our DFT code, corrected for its size, and set against HSE06's band edges, with the 4f electrons of Ho held in the core, as many as Ho³⁺ has", "program": "VASP 6.6.1 for the supercells' structures, with our DFT code for their energies, our DFT code for the band edges and the permittivity, and pydefect 0.10.1 for the correction", "known_error": "This sort of defect wasn't checked systematically, but donors' levels deeper than 0.1 eV were 0.4 eV from measured ones on average, and anion vacancies' 0.6 eV; any level at which the 4f shell of Ho gains or loses an electron is missing, and so is any charge that needs one; formation energies were 0.5 eV off for Schottky and Frenkel pairs, nearly all in halides, and a like calculation of neutral oxygen vacancies was 0.8 eV off. All those tests but the oxygen vacancies' had VASP's energies for the supercells, and not our DFT code's. The cells weren't relaxed again in our DFT code, which would usually change the energies only slightly."}, "notes": ["Charges from +1 to −1 were calculated, in a supercell of 90 atoms whose images lie 10.5 Å apart. There, at one mean-value k-point, away from Γ, VASP relaxed eleven defect structures with PBEsol, and then, with r²SCAN, the best at each charge that the defect held. A relaxation stops, often at its first step in the second functional, once it is predicted to gain under 4 meV more in the first or 8 meV in the second, and that gain is counted. One that runs out of steps may have up to 50 meV left. The size correction (after Kumagai and Oba) uses a static permittivity of 9.7.", "The remaining notes are on the crystal's structure and ground state.", "The gap in r²SCAN is typically 20 to 30% too narrow, by our tests."], "caution": "Some of these results are doubtful; see the notes after them.", "structure": {"cell": {"a": 8.537}, "sites": [["Mg", "24d", 0, 0.25, 0.25], ["Sn", "4a", 0, 0, 0], ["O", "8c", 0.25, 0.25, 0.25], ["O", "24e", 0.2391, 0, 0]], "relaxed_in": "r²SCAN", "starting_structure": "a guess, made by putting other elements into a known structure and scaling its cell"}, "values": {"host_band_gap_eV": 5.57, "stable_charges": [1, 0], "further_charges_may_be_stable": true, "transition_levels": [{"charges": "+1/0", "above_valence_band_eV": null, "below_conduction_band_eV": null}], "formation_energy_with_fermi_level_at_valence_band_top_eV": {"+1": -1.73, "0": null, "-1": 9.94}, "formation_energy_with_fermi_level_in_mid_gap_eV": 1.05, "growth_for_these_energies": {"favours_the_defect": "most", "chemical_potentials_from_elements_at_0_K_eV": {"Ho": -5.85, "Mg": -3.1}, "in_equilibrium_with": ["the phases into which the crystal would decompose, in its place", "elemental Sn", "solid MgO from the Materials Project", "solid Mg₂SnO₄ from Alexandria", "solid Ho₂Sn₂O₇ from the Materials Project"]}, "unpaired_electrons_outside_4f_shells": {"+1": 0, "0": 1}}, "ground_state": {"method": "r²SCAN", "program": "our DFT code", "energy_above_hull_meV_per_atom": 64, "magnetic_order": "none"}, "notes_on_the_results": {"notes": ["The perfect crystal gains by a distortion that a defect or a carrier set off in another calculation, so it is probably unstable at 0 K, and these numbers are for the undistorted form.", "Aligned by the mean electrostatic potential, HSE06's valence-band top lies 0.78 eV below r²SCAN's, and its conduction-band bottom 0.13 eV above r²SCAN's, whose gap is 4.66 eV with the supercell's settings. These values leave out spin–orbit coupling, which hardly changes the ground state's gap. Unless it is said below, a deep level stays put while those edges move, so its depth changes by that edge's shift.", "The formation energies and levels are from single points in our DFT code with r²SCAN, at the same k-point, on the structures that VASP relaxed: the perfect cell's and the defect's at charges of +1 and −1, and also as the trapped electron distorts it. The elements' energies are our DFT code's too, as the chemical potentials are. The structures, the spins, the orbitals that decide which states count and the relaxation that follows a capture are VASP's. So are r²SCAN's own gap and band edges above. Our DFT code holds the 4f electrons of Ho in the core too, with an f projector that was set by agreement with VASP.", "It isn't known whether the defect can turn negative.", "At a charge of +1, it has 6 O at 2.21 Å, where Mg had 6 O at 2.14 Å. At a charge of 0 the defect has the localised electron. 32% of its orbital is on one Sn, with 48% in all on four O nearby. The Sn's 6 bonds to O, of 2.02 to 2.07 Å, lengthen by between 0.06 and 0.21 Å.", "These energies put the crystal 64 meV per atom above its competing phases of other formulas, so it is taken as level with them, which narrows the chemical potentials' range or fixes them.", "The following capture's numbers are only for information, and aren't settled, since the energy of one of its two charges isn't. At a charge of 0 the defect can capture a hole from the valence-band top, which frees 5.20 eV. The atoms then move, by 2.1 amu^½ Å in mass-weighted distance, and give 1.80 eV to phonons, so the emission peaks at 3.40 eV. Of that relaxation, 0.42 eV is the correction for the cell's size, mostly for the ions' polarisation beyond it. The motion and its forces are only those within the cell. By the forces that set off that motion, the phonons' mean energy is 60 meV, and so the Huang–Rhys factor is 30. That makes the band 0.78 eV wide at half its height in the cold, and 0.86 eV at 300 K. The two states' parabolas cross 1.6 eV up, which is the classical barrier to capture without light. Any error in HSE06's gap passes into these energies.", "The 4f electrons of Ho are held in the core, so any band edge, level or trapping that they would bring is left out. At a charge of −1 the extra electrons spread widely from each of the search's usual starting structures that settled in PBEsol, whose conduction band lies too low. So four distorted starting structures were relaxed again at a k-point where that band lies 0.90 eV higher. The lowest structure that kept those electrons localised was relaxed in r²SCAN at the usual k-point, and kept them there too.", "At a charge of 0 the electron is loosely trapped. In our tests such ones came out up to 1.1 eV deeper than in HSE06, so that charge's energy and levels aren't settled.", "These numbers aren't settled, and are only for information. With the Fermi level at the valence-band top, the formation energy came out at 3.47 eV at a charge of 0. A localised carrier's energy is from an orbital of the distorted cell without it, and moves with its band edge from r²SCAN to HSE06. Counted from the valence-band top, the runs put the level (+1/0) at 5.20 eV.", "O₂ is taken as no richer than at 1000 K and 1 bar, and all else is at 0 K. With the Fermi level less than 1.73 eV above the valence-band top its energy is below zero, so it would form until it had pushed the Fermi level back. No growth is in equilibrium with so unstable a crystal. Its own atoms' chemical potentials are on average 0.06 eV higher than those that are used, and one element's may be many times that, which would shift the formation energies, but not the levels.", "Only the nearest neighbours are listed, so longer bonds may be left out. HSE06 often makes so wide a gap too narrow, by a few tenths of an eV or, in the widest, by over 2 eV, so levels may lie further from one edge or both than is given, and one just inside the true gap may be missed. The edges' error also passes into the formation energies of charged states, and of those with a shallow or localised carrier."]}, "run_times": {"this_property": ["Our DFT code, HSE06 single point with band energies (15 atoms, 3×3×3 k-mesh, bands at 1 k-point): 12 s on 16 vCPUs (AMD EPYC).", "Our DFT code, r²SCAN single point with band energies (15 atoms, 5×5×5 k-mesh, bands at 4 k-points): 4 s on 4 vCPUs (AMD EPYC).", "Our DFT code, r²SCAN DFPT Γ-point phonons, permittivity and Born charges with their ground state (15 atoms, 4×4×4 k-mesh, further k-points of its own for the field's response): 16 s on 16 vCPUs (AMD EPYC).", "pydefect, finite-size charge corrections, 17 runs: 2 to 4 s each on 4 vCPUs (AMD EPYC), summing to 44 s.", "Our DFT code, r²SCAN single point, 3 runs (90 atoms, 1 k-point, charged cell): 23 to 32 s each on 16 vCPUs (Intel Xeon), summing to 81 s.", "Our DFT code, r²SCAN single point (90 atoms, 1 k-point): 15 s on 4 vCPUs (Intel Xeon).", "Our DFT code, r²SCAN single point with band energies (15 atoms, 5×5×5 k-mesh, bands at 16 k-points): 12 s on 4 vCPUs (Intel Xeon).", "Its runs, timed or not, include those on the perfect crystal, and any on an element, but not those behind its hull of competing phases."]}}